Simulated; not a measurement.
{"formula": "TaCr2B6", "space_group": "P6/mmm", "property": "altermagnetism and spin splitting", "method": {"name": "r²SCAN", "program": "dft", "known_error": "Its classing of a given order agreed with a second analysis for all 137 antiferromagnets in our tests, so it is as sure as the calculated order and structure."}, "notes": ["In the calculated order, spins are opposed in all of the Cr–Cr pairs at 3.01 Å and in none at 3.20 Å. The real crystal's pattern can be another.", "The values leave out spin–orbit coupling.", "The remaining notes are on the crystal's structure and ground state.", "r²SCAN puts the magnetic metals Cr, Fe and Co too low in energy beside many of their compounds, so one that has been made can seem unstable, most of all where that element is among its competing phases.", "r²SCAN can give a metal moments that are too large, or that the real one lacks, and can choose the wrong order."], "values": {"is_altermagnet": false, "largest_spin_moment_within_a_sphere_μB": 2.15}, "structure": {"cell": {"a": 5.214, "c": 3.198}, "sites": [["Ta", "1a", 0, 0, 0], ["Cr", "2c", "1/3", "2/3", 0], ["B", "6k", 0.3374, 0, 0.5]], "relaxed_in": "r²SCAN", "starting_structure": "a calculated one from the Alexandria database"}, "ground_state": {"method": "r²SCAN", "program": "dft", "energy_above_hull_meV_per_atom": 22, "magnetic_order": "antiferromagnetic"}, "notes_on_the_results": {"notes": ["It isn't an altermagnet, since an inversion takes one spin's atoms to the other's, which makes the two spins' bands the same at every k-point. None of the orders that were searched is one."]}}